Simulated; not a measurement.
{"capacitor": "A film of wurtzite Al₀.₆₇Sc₀.₃₃N (0001), 8 cation planes thick, at −2% strain, between Ti-ended TiN(111) electrodes", "model": "It's a periodic stack at 0 K, which starts as one domain with abrupt, coherent interfaces, though the search may move their outermost anions. One slab of the electrode joins the film's top to the next image's bottom, which shorts the capacitor. The cell's area is 26.6 Å², each plane has 3 of the film's cations, and the electrodes are strained onto it. The alloy is one ordered arrangement, with the same composition in every layer, and its rarer cations in zigzag chains of neighbours across the film, so its gap can differ from a random alloy's. The strain is biaxial, and counted from the stress-free polar bulk. Below, the bulk is a crystal that is held at the film's lattice in the plane, and relaxed across it. Unless a change is named, the film starts stoichiometric, in whole bilayers. Polarisation is counted from the flat, layered form's, so it points to the metal-polar face.", "method": "Plane-wave PAW DFT in VASP 6.6.1 at 520 eV, with 6 irreducible k-points, Gaussian smearing of 0.15 eV and no spin. For each face the learned potential PET-MAD proposed structures, from a basin-hopping search of the registry and the outermost atoms' places, at one orientation of the electrode. Where it found several low ones, they were ranked by three DFT steps each, in a film of 6 cation planes whose middle was held as in the bulk. The whole stack's atoms and its third cell vector were then relaxed in r²SCAN+rVV10, with PET-MAD proposing the steps. Every other method is a single point on that structure. A barrier is the distance from the Fermi level to the film's band edge, extrapolated to its outermost cations along the straight line of the electrostatic potential at its middle's atoms, whose slope is the field. In a polar (001) fluorite that line is fitted with a tail from each face, which falls to 31% a plane, so its field is the one that the middle would have without the faces' distortions. r²SCAN+rVV10's edges are those of a crystal that repeats the film's middle, on a Γ-centred mesh and without spin–orbit coupling. Each other method's edges are those, moved by its difference from r²SCAN+rVV10 in the bulk. r²SCAN+rVV10, PBEsol, LDA and RPBE, whose gaps are too small, are each self-consistent in the whole stack, as is TASK, whose gap is wider. The values with HSE06's edges keep r²SCAN+rVV10's potential and Fermi level in the stack. The polarisation is the Berry phase of the crystal that repeats the middle, and the displacement field adds the electrons' response to the film's field, by PBEsol's optical permittivity. A layer's offset is null where it lacks a fifth or more of the bulk's anions. A contact is a pair within 1.2 times the sum of its covalent radii, and isn't a bond where anions lie between two metals.", "known_errors": "These ideal interfaces miss our marks against measured ones, which are rough, oxidised and full of defects. Our 52 barriers with HSE06's edges are a mean of 0.6 eV (28%) off, counting three that we couldn't calculate as wholly wrong, and their changes between electrodes 0.47 eV (94%), with 71% of signs right. In GaN the Fermi level always came out too near the valence band, by up to 1.2 eV. In our own tests, HSE06 in the whole stack differed from its edges alone by a mean of 0.15 eV, and by up to 0.7 (25%). An electrode twice as thick moved two stacks' barriers by up to 0.07 eV (3%), and Quantum ESPRESSO matched VASP's PBEsol barriers to a mean of 0.01 eV (under 1%). The barriers' changes on switching also miss our mark. Eight are a mean of 0.7 eV (130%) from measured ones, which is worse than guessing no change. SrRuO₃'s screening length on BaTiO₃ is 2.1 and 3.4 times two measured ones. An electrode twice as thick moved two stacks' changes by 0.05 eV (14 and 10%). Faces of nearly the same energy can have very different barriers, and the search can miss a lower one. Between HfO₂, Hf₀.₅Zr₀.₅O₂ and ZrO₂ on one electrode, beyond the usual shift between those films, 30% of the barriers differed by over 0.25 eV (14% of their mean), and the worst by 2.5 eV, which can reverse the change on switching. So such a difference may come from the face that was found, and not from the film or electrode.", "numerical_checks": "The relaxation took 5 DFT points, and left a largest force of 0.013 eV/Å. A single point with spin ended with no moment over 0.05 µB. A finer k-mesh moves PBEsol's barriers by up to 0.002 eV (0.1% of its gap), and the voltage across the film from 1.084 to 1.085 V (by 0%).", "doubts": ["The electrode is strained by up to 7.5%."], "the_film's_bulk": {"lattice": "held at the film's in the plane", "atoms_in_its_cell": 12, "that_cell's_r²SCAN+rVV10_edges_A": [5.524, 5.544, 5.069], "angles_deg": [90.0, 90.0, 119.9], "gaps_eV": {"r²SCAN+rVV10": 3.55, "PBEsol": 3.04, "LDA": 2.99, "RPBE": 3.19, "TASK": 4.22, "HSE06": 4.5}, "the_polar_phase's_r²SCAN+rVV10_polarisation_across_the_film_uC_per_cm2": 119.6, "its_PBEsol_optical_permittivity": 5.62}, "the_electrodes": {"crystal": "rock-salt TiN", "face": "Ti-ended TiN(111)", "r²SCAN+rVV10_bulk_a_b_c_A": [4.222, 4.222, 4.222], "principal_strains_to_fit_the_film_percent": [-7.0, -7.5], "atomic_planes": 7, "atoms_in_its_first_plane": {"Ti": 4}}, "on_switching": {"about": "The downward state is the upward one inverted. Each polarity has its own lowest interfaces, so these include any change in their bonding or registry, which a real electrode may not follow. The effective screening length is ε₀ times the barrier's change over the displacement field's, and is negative where that bonding outweighs the imperfect screening.", "either_electrode": {"electron_barrier_with_the_polarisation_pointing_away_less_towards_it_eV": {"r²SCAN+rVV10": -1.2, "PBEsol": -1.08, "LDA": -1.05, "RPBE": -1.12, "TASK": -1.28, "the_methods_agree_in_sign": "yes", "PBEsol_on_a_finer_k-mesh": -1.09}, "r²SCAN+rVV10_effective_screening_length_A": -0.041}}, "polarised_upwards": {"outcome": "It stays polar, with 104% of the bulk's polarisation across its middle.", "between_the_outermost_cation_planes_A": 17.8, "barriers_at_the_bottom_and_top_eV": {"HSE06's edges on r²SCAN+rVV10's line-up": {"for_electrons": [1.24, 2.44], "for_holes": [3.37, 2.17]}, "r²SCAN+rVV10": {"for_electrons": [0.92, 2.12], "for_holes": [2.74, 1.54]}, "PBEsol": {"for_electrons": [0.72, 1.81], "for_holes": [2.42, 1.34]}, "LDA": {"for_electrons": [0.7, 1.75], "for_holes": [2.4, 1.35]}, "RPBE": {"for_electrons": [0.81, 1.93], "for_holes": [2.49, 1.37]}, "TASK": {"for_electrons": [1.2, 2.48], "for_holes": [3.13, 1.85]}, "PBEsol_on_a_finer_k-mesh": {"for_electrons": [0.72, 1.81], "for_holes": [2.43, 1.34]}}, "upward_field_in_the_film_MV_per_cm": {"r²SCAN+rVV10": 6.7, "PBEsol": 6.1, "LDA": 5.9, "RPBE": 6.3, "TASK": 7.2}, "r²SCAN+rVV10_in_the_middle": {"upward_polarisation_of_its_structure_at_no_field_uC_per_cm2": 124.5, "upward_displacement_field_uC_per_cm2": 127.8, "strain_across_the_film_percent": 0.5}, "r²SCAN+rVV10_cation_planes_from_the_bottom": {"height_A": [0.0, 2.52, 5.05, 7.6, 10.15, 12.7, 15.23, 17.8], "cations'_offset_above_their_layer's_anions_A": [0.68, 0.58, 0.59, 0.6, 0.6, 0.59, 0.59, 0.63], "that_offset_in_the_bulk_A": [0.57, 0.57, 0.57, 0.57, 0.57, 0.57, 0.57, 0.57], "states_at_the_Fermi_level_per_eV_and_cation": [0.076, 0.0072, 0.00089, 9.6e-05, 0.00015, 0.00065, 0.0062, 0.021], "cations'_mean_Bader_charge_e": [2.16, 2.23, 2.23, 2.22, 2.22, 2.22, 2.22, 1.77]}, "r²SCAN+rVV10_interfaces": {"bottom": {"outermost_cations_to_the_electrode's_first_plane_A": 2.5, "that_plane's_buckling_A": 0.07, "outermost_non-metals'_heights_beyond_those_cations_A": {"N": [0.29, 0.87, 0.88]}, "contacts_from_the_film_to_the_electrode": [{"pair": "N–Ti", "per_nm2": 26.4, "shortest_and_mean_A": [2.18, 2.28]}, {"pair": "Al–Ti", "per_nm2": 15.1, "shortest_and_mean_A": [2.66, 2.89]}, {"pair": "Sc–Ti", "per_nm2": 15.1, "shortest_and_mean_A": [2.72, 3.19]}], "Bader_charge_of_the_electrode's_nearer_half_e_per_nm2": 6.36, "outermost_non-metals'_mean_Bader_charges_e": {"N": -2.18}, "search": "Of 192 structures relaxed on PET-MAD, no other was distinct and low enough to try in DFT."}, "top": {"outermost_cations_to_the_electrode's_first_plane_A": 2.63, "that_plane's_buckling_A": 0.21, "outermost_non-metals'_heights_beyond_those_cations_A": {"N": [-0.66, -0.66, -0.56]}, "contacts_from_the_film_to_the_electrode": [{"pair": "Sc–Ti", "per_nm2": 26.4, "shortest_and_mean_A": [2.77, 3.65]}, {"pair": "Al–Ti", "per_nm2": 22.6, "shortest_and_mean_A": [3.01, 3.04]}], "Bader_charge_of_the_electrode's_nearer_half_e_per_nm2": -0.73, "outermost_non-metals'_mean_Bader_charges_e": {"N": -2.23}, "search": "PET-MAD relaxed 192 structures, and DFT tried 4. In J/m² over the chosen one they had 0.00, 0.88, 0.63, 0.88 in r²SCAN+rVV10, roughly, and 0.00, 0.23, 0.24, 0.24 on PET-MAD."}}, "r²SCAN+rVV10_structure": {"formula": "N36Sc8Al16Ti16", "cell_A": [[5.524, 0.0, 0.0], [-2.762, 4.807, 0.0], [0.223, 0.002, 30.499]], "atoms_x_y_z_A": "Ti 3.07 0.78 -4.98; Ti -1.06 3.20 -4.98; Ti 1.69 3.19 -4.98; Ti 0.32 0.79 -4.98; N 4.45 1.60 -3.74; N 3.08 4.03 -3.73; N 0.31 3.99 -3.72; N 1.72 1.59 -3.71; Ti 4.45 0.00 -2.52; Ti 0.32 2.38 -2.52; Ti 3.09 2.47 -2.51; Ti -1.05 4.80 -2.46; N 1.68 3.05 -0.88; N 4.45 1.74 -0.87; N -0.82 4.80 -0.29; Al 2.74 1.64 -0.01; Al -0.03 3.16 0.00; Sc 2.67 4.80 0.01; N 2.91 1.80 1.83; N 0.14 3.01 1.84; N 2.64 4.80 2.15; Sc -0.81 4.81 2.41; Al -0.90 1.65 2.57; Al 1.86 3.15 2.57; N -0.99 1.76 4.42; N 1.77 3.04 4.42; N -0.73 4.80 4.54; Sc 2.74 4.80 4.98; Al 0.03 3.17 5.09; Al 2.80 1.63 5.09; N 0.11 3.07 6.95; N 2.87 1.73 6.95; N 2.65 4.80 7.11; Sc -0.84 4.80 7.59; Al -0.90 1.63 7.61; Al 1.86 3.16 7.61; N -0.98 1.73 9.48; N 1.78 3.06 9.48; N -0.77 4.80 9.70; Sc 2.72 4.80 10.14; Al 0.03 3.15 10.16; Al 2.80 1.64 10.16; N 0.12 3.05 12.03; N 2.88 1.74 12.03; N 2.65 4.80 12.26; Sc -0.82 4.80 12.67; Al -0.91 1.65 12.71; Al 1.86 3.15 12.71; N -1.00 1.75 14.58; N 1.77 3.04 14.58; N -0.75 4.80 14.78; Sc 2.72 4.80 15.17; Al 0.03 3.15 15.27; Al 2.79 1.64 15.27; N 0.10 3.04 17.14; N 2.86 1.75 17.14; N 2.61 4.80 17.25; Sc -0.87 4.80 17.79; Al -0.91 1.62 17.81; Al 1.85 3.18 17.81; Ti 1.96 4.79 20.35; Ti 3.29 2.38 20.40; Ti 0.54 2.41 20.41; Ti -0.83 4.80 20.56; N 1.92 3.20 21.63; N 0.54 0.80 21.65; N 3.33 0.79 21.65; N -0.84 3.18 21.66; Ti -2.22 4.00 22.91; Ti 1.93 1.60 22.91; Ti -0.83 1.60 22.91; Ti 0.55 4.00 22.91; N -0.84 4.80 24.20; N 3.30 2.40 24.22; N 1.93 4.80 24.22; N 0.55 2.40 24.22"}}, "run_times": ["r²SCAN+rVV10 relaxation of the film's bulk crystal in VASP, 2 runs (12 atoms): 1,128 to 1,844 s each on 32 vCPUs (AMD EPYC, Intel Xeon).", "r²SCAN+rVV10, PBEsol, LDA, RPBE, TASK band edges of the film's bulk crystal in VASP (12 atoms): 90 s on 32 vCPUs (AMD EPYC).", "HSE06 band edges of the film's bulk crystal in VASP (12 atoms): 990 s on 32 vCPUs (Intel Xeon).", "r²SCAN+rVV10 Berry phases and PBEsol optical permittivity of the film's bulk crystal in VASP (12 atoms): 731 s on 32 vCPUs (AMD EPYC).", "r²SCAN+rVV10 relaxation of an electrode's bulk crystal in VASP (8 atoms): 752 s on 16 vCPUs (AMD EPYC).", "search for an interface's structure with the learned potential PET-MAD, 2 runs (52 atoms): 146 to 148 s each on 32 vCPUs (Intel Xeon).", "first relaxation of a capacitor with the learned potential PET-MAD, 5 runs (64 to 76 atoms): 10 to 12 s each on 8 vCPUs (AMD EPYC, Intel Xeon).", "r²SCAN+rVV10 relaxation of a capacitor in VASP, with steps from PET-MAD, 5 runs (64 to 76 atoms): 904 to 1,835 s each on 32 vCPUs (AMD EPYC, Intel Xeon).", "r²SCAN+rVV10 single point of a capacitor in VASP, with Bader charges by critic2 (76 atoms): 628 s on 32 vCPUs (AMD EPYC).", "PBEsol, LDA, RPBE single points of a capacitor in VASP (76 atoms): 379 s on 32 vCPUs (AMD EPYC).", "PBEsol single point of a capacitor in VASP (76 atoms): 580 s on 32 vCPUs (AMD EPYC).", "r²SCAN+rVV10 single point of a capacitor with spin in VASP (76 atoms): 1,078 s on 32 vCPUs (AMD EPYC).", "TASK single point of a capacitor in VASP (76 atoms): 565 s on 32 vCPUs (Intel Xeon).", "r²SCAN+rVV10 band edges and Berry phase of a crystal that repeats the film's middle in VASP (12 atoms): 108 s on 32 vCPUs (AMD EPYC)."]}